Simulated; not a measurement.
{"formula": "Sc5MgSn3", "space_group": "P6_3/mcm", "property": "a calculation that gave no result", "of": {"calculation": "magnetocrystalline anisotropy", "settings": {"functional": "r2SCAN", "self-consistent": false}}, "method": {"name": "magnetocrystalline anisotropy, for the crystal as relaxed in r²SCAN", "program": "dft"}, "notes": ["The remaining notes are on the crystal's structure and ground state.", "r²SCAN can give a metal moments that are too large, or that the real one lacks, and can choose the wrong order."], "structure": {"cell": {"a": 8.708, "c": 6.176}, "sites": [["Sc", "4d", "1/3", "2/3", 0], ["Sc", "6g", 0.2961, 0, 0.25], ["Mg", "2b", 0, 0, 0], ["Sn", "6g", 0.6328, 0, 0.25]], "relaxed_in": "r²SCAN", "starting_structure": "a calculated one from the Alexandria database"}, "ground_state": {"method": "r²SCAN", "program": "dft", "energy_above_hull_meV_per_atom": 60, "magnetic_order": "ferromagnetic"}, "notes_on_the_results": {"notes": ["The anisotropy is not settled, since the spins' response to spin–orbit coupling could not be solved."]}, "run_times": {"this_calculation": ["r²SCAN single point with force-theorem magnetic anisotropy, stopped by an error (18 atoms, 150 k-points, spin-polarised): 2.5 min on 16 vCPUs (Intel Xeon)."]}}